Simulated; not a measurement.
{"material": "amorphous SiO₂/largely crystalline HfO₂ with an oxide layer of 75% Dy and 25% Lu", "family": "dipole layers between amorphous silica and largely crystalline hafnia", "design": {"dopant": "Dy", "codopant": "Lu", "share": 25}, "added_cations_1e14_per_cm2": {"Dy": 5.44, "Lu": 1.81}, "method": "Learned potentials made this structure. NEP89 quenched the two films, and PET-MAD relaxed them, and then, with every mass set to 25 u, melted the middle of the stack at 5000 K, held it at 3200 K for 4.5 ps, cooled it to 1400 K in 9 ps and then to 100 K, and relaxed it. r²SCAN in our DFT code at 500 eV (PAW, Γ point, dipole correction) then relaxed it for up to 12 steps, towards 0.12 eV/Å. Atoms tagged 0 stayed where the potentials put them, and those tagged 2 moved as one body. The undoped stacks' and crystalline oxides' values were calculated beforehand in our DFT code, with the same PAW files. A threshold shift is the vacuum step of a blank, which is the same stack with a layer of HfO₂, less this stack's. The learned potential is poor for open 4f shells, so it melted Y in place of Dy, and only the DFT relaxation tells the two apart. There Dy is trivalent, with its 4f electrons held in the core, so their levels are left out of the gap.", "check_against_measurements": "This method missed its check: for six elements, differences between mean shifts were 0.32 V off, where 0.25 was allowed and predicting no change gives 0.44. That supports a large change's direction, and not its size. The other quantities are unchecked. Measured with Dy alone, in other stacks: about −0.25 V from a 1 nm cap, of which an unknown share reached the interface (Van Elshocht et al., Journal of Vacuum Science and Technology B 27, 209, 2009). No measured shift was compared for Lu.", "limits": "There is no silicon channel, gate metal or fixed charge, and the layer was put at the interface by hand. The potentials have no explicit long-range electrostatics. PET-MAD's energies favour large dipoles more than r²SCAN's do, so it probably exaggerates differences between layers. The slab's free faces can set its gap. The melt's height is fixed by an assumed volume for each oxide, which the added thickness mostly repeats.", "note": "This is one small glass. Its step scatters from glass to glass by 0.6 to 1.2 V, depending on the layer, so only the mean of many is a prediction. A state's shares are as our DFT code divides it among the atoms, and another division would give other shares.", "caution": "Some of these results are doubtful; see the notes after them.", "zero_of_the_shifts": "The blank only adds HfO₂ to HfO₂, which should shift nothing, yet its vacuum step lies 0.26 ± 0.05 V from that of the stack with no layer, for an unknown cause. So the zero of these shifts is unsure by about that much, and those from the blank were mostly more negative than the measured ones.", "threshold_shift_of_all_cells_V": {"mean": -0.38, "standard_error": 0.07, "cells": 128, "mean_from_the_stack_with_no_layer": -0.116}, "r2SCAN": {"vacuum_step_hafnia_less_silica_eV": 0.634, "slab_gap_eV": 2.368, "highest_filled_state_shares": {"O": 0.93, "Si": 0.0, "Hf": 0.02, "Dy": 0.01, "Lu": 0.03}, "lowest_empty_state_shares": {"O": 0.49, "Si": 0.5, "Hf": 0.0, "Dy": 0.0, "Lu": 0.0}, "threshold_shift_V": -2.242, "largest_force_left_eV_per_angstrom": 0.076, "dopants": {"Dy": {"effective_coordination_number": 5.32, "oxygen_bond_angstrom": 2.251, "share_of_its_oxygens_on_Si": 0.4, "share_of_its_oxygens_on_Hf": 0.68}, "Lu": {"effective_coordination_number": 5.19, "oxygen_bond_angstrom": 2.179, "share_of_its_oxygens_on_Si": 0.5, "share_of_its_oxygens_on_Hf": 0.6}}, "Si_O_Si_bridges": 42, "oxygens_on_one_Si": 11, "O_O_bonds": 0}, "structure_from_the_learned_potentials": {"cell_angstrom": [10.5, 10.5, 29.0], "elements": "O O O Si O Si O Si O O O Si Si O Si O Si O O Si O O O Si Si O O O Si Si O Si O Si O Si O Si O Si O O Si O Si O O O O Si O O O O O O O O O O Si O Si O Si O O O O O Si O Hf Hf O Hf O O O O O O Hf O Hf Hf O Hf O Hf O O O O O Hf Hf Hf O O Hf O Hf O O O O Hf Hf O O O Hf O O O Hf O O Hf O O O Hf O O O O O O Hf O Hf O O O Hf O O Hf O O Hf O O O Dy O O O Lu Lu Dy Dy O O O Dy O O Dy Dy O O", "tags": "11101001101000111110100100000011100101010110010010110101001111001000111022211212212212111122111211121212112121212212112221222121211121221212122111111111111111111111", "positions_angstrom": [[2.608, 5.899, 9.906], [3.395, 1.576, 11.648], [4.711, 0.154, 9.778], [3.048, 6.274, 8.419], [6.865, 6.791, 15.174], [3.704, 4.766, 5.954], [3.866, 1.414, 7.465], [3.511, 0.132, 10.91], [2.119, 5.476, 14.615], [5.513, 8.206, 5.34], [8.694, 7.248, 12.04], [8.765, 9.824, 6.272], [5.03, 0.634, 8.281], [2.208, 0.648, 5.516], [4.333, 8.134, 12.774], [8.841, 0.452, 12.175], [5.659, 7.4, 8.887], [0.309, 8.393, 13.361], [8.295, 1.542, 9.881], [8.962, 6.721, 6.463], [7.131, 6.088, 18.088], [8.94, 5.704, 7.743], [10.147, 10.12, 5.428], [2.408, 5.857, 11.538], [7.987, 1.631, 8.259], [7.657, 6.452, 5.493], [0.04, 3.918, 8.9], [5.44, 9.821, 7.39], [5.764, 9.775, 5.783], [8.961, 4.293, 8.54], [2.223, 10.244, 9.989], [8.074, 0.265, 13.614], [0.813, 1.526, 8.505], [3.611, 1.467, 5.864], [2.461, 5.691, 5.351], [10.227, 7.035, 12.808], [8.666, 0.412, 7.462], [0.664, 4.834, 14.676], [1.766, 6.825, 7.598], [0.974, 10.494, 8.987], [6.324, 6.992, 7.537], [8.061, 4.44, 9.838], [3.409, 3.128, 11.044], [6.371, 1.542, 8.332], [6.106, 6.777, 5.931], [0.094, 2.089, 10.926], [8.414, 3.063, 7.61], [5.112, 5.533, 5.528], [4.23, 8.132, 14.387], [1.471, 6.856, 5.989], [6.514, 7.337, 10.185], [10.164, 10.156, 9.923], [4.819, 0.511, 5.188], [4.871, 3.44, 10.504], [8.879, 8.308, 6.868], [6.692, 5.54, 12.269], [3.632, 4.993, 7.575], [3.628, 3.132, 5.542], [10.0, 5.97, 14.086], [0.859, 6.271, 11.848], [9.505, 0.876, 10.788], [3.535, 6.886, 12.122], [1.202, 9.896, 5.934], [1.726, 8.403, 5.454], [7.093, 7.027, 11.827], [1.096, 9.805, 7.538], [4.09, 7.516, 8.618], [7.354, 10.024, 5.455], [3.847, 9.477, 11.986], [2.355, 3.087, 9.813], [0.827, 2.723, 9.59], [10.402, 6.494, 5.722], [4.102, 9.422, 23.378], [9.358, 9.417, 23.39], [5.248, 0.668, 23.812], [2.995, 9.411, 19.679], [4.212, 0.571, 19.874], [0.322, 2.416, 21.994], [4.381, 9.22, 18.122], [5.574, 5.92, 21.993], [5.244, 4.171, 23.808], [4.47, 2.228, 18.028], [4.098, 5.918, 23.378], [8.104, 2.417, 21.807], [5.625, 0.565, 18.31], [1.44, 0.668, 22.276], [7.005, 4.149, 20.027], [0.563, 7.615, 18.175], [0.218, 0.648, 16.271], [8.361, 5.891, 19.722], [0.325, 9.418, 21.995], [8.1, 5.92, 21.807], [1.711, 0.769, 20.126], [9.498, 4.106, 19.921], [1.761, 2.537, 18.167], [1.434, 7.667, 22.272], [6.462, 4.917, 14.431], [3.186, 2.389, 19.638], [6.98, 7.608, 20.229], [2.808, 0.673, 23.751], [0.558, 0.89, 18.259], [0.002, 7.663, 23.806], [3.11, 5.921, 19.677], [5.244, 7.669, 23.809], [4.252, 7.627, 20.094], [6.938, 0.71, 20.097], [8.062, 0.669, 23.769], [5.655, 7.675, 18.66], [4.099, 2.418, 23.38], [5.248, 4.161, 15.773], [2.847, 5.915, 21.789], [0.397, 3.38, 14.093], [1.436, 4.166, 22.273], [2.853, 9.429, 21.791], [1.692, 4.247, 20.142], [5.58, 9.421, 21.999], [8.25, 2.433, 19.529], [4.193, 4.209, 19.718], [2.805, 4.17, 23.747], [9.356, 2.414, 23.39], [0.319, 5.916, 21.99], [9.421, 0.545, 19.411], [8.059, 7.669, 23.764], [6.69, 4.169, 22.289], [0.001, 4.165, 23.808], [7.031, 2.238, 17.898], [2.852, 2.416, 21.79], [6.968, 9.261, 18.205], [2.805, 7.67, 23.741], [0.119, 4.648, 16.251], [8.259, 9.412, 19.732], [9.491, 7.878, 19.645], [9.354, 5.915, 23.389], [4.439, 6.225, 17.872], [8.058, 4.168, 23.763], [8.108, 9.426, 21.808], [0.477, 4.215, 18.477], [0.006, 0.666, 23.811], [1.71, 7.609, 20.068], [6.694, 0.67, 22.293], [1.393, 9.526, 18.359], [5.578, 2.419, 22.0], [6.689, 7.67, 22.29], [1.844, 5.882, 18.052], [7.946, 4.147, 15.457], [6.304, 3.193, 13.349], [5.643, 4.154, 18.05], [8.474, 9.425, 14.431], [8.355, 1.538, 14.572], [1.551, 7.947, 16.34], [9.767, 2.593, 15.672], [0.06, 9.186, 15.331], [6.319, 8.989, 15.027], [6.264, 2.015, 15.23], [6.017, 8.043, 12.557], [9.721, 2.614, 17.936], [2.827, 4.341, 11.987], [8.704, 6.149, 16.308], [9.541, 8.107, 16.821], [5.733, 0.215, 16.268], [6.795, 3.479, 11.277], [3.135, 6.674, 15.996], [6.45, 0.232, 13.588], [9.786, 5.887, 18.254]]}, "structure_after_r2SCAN": {"cell_angstrom": [10.5, 10.5, 29.0], "elements": "O O O Si O Si O Si O O O Si Si O Si O Si O O Si O O O Si Si O O O Si Si O Si O Si O Si O Si O Si O O Si O Si O O O O Si O O O O O O O O O O Si O Si O Si O O O O O Si O Hf Hf O Hf O O O O O O Hf O Hf Hf O Hf O Hf O O O O O Hf Hf Hf O O Hf O Hf O O O O Hf Hf O O O Hf O O O Hf O O Hf O O O Hf O O O O O O Hf O Hf O O O Hf O O Hf O O Hf O O O Dy O O O Lu Lu Dy Dy O O O Dy O O Dy Dy O O", "tags": "11101001101000111110100100000011100101010110010010110101001111001000111022211212212212111122111211121212112121212212112221222121211121221212122111111111111111111111", "positions_angstrom": [[2.616, 5.893, 9.886], [3.38, 1.632, 11.569], [4.714, 0.148, 9.769], [3.048, 6.274, 8.419], [6.895, 6.946, 14.918], [3.704, 4.766, 5.954], [3.866, 1.414, 7.465], [3.498, 0.171, 10.885], [2.054, 5.587, 14.236], [5.513, 8.206, 5.34], [8.685, 7.369, 11.852], [8.765, 9.824, 6.272], [5.03, 0.634, 8.281], [2.208, 0.648, 5.516], [4.333, 8.177, 12.693], [8.841, 0.484, 12.109], [5.655, 7.484, 8.851], [0.283, 8.57, 13.068], [8.332, 1.572, 9.853], [8.962, 6.721, 6.463], [7.151, 6.261, 17.77], [8.94, 5.704, 7.743], [10.147, 10.12, 5.428], [2.398, 5.887, 11.517], [7.987, 1.631, 8.259], [7.657, 6.452, 5.493], [0.04, 3.918, 8.9], [5.44, 9.821, 7.39], [5.764, 9.775, 5.783], [8.961, 4.293, 8.54], [2.228, 10.272, 9.951], [7.985, 0.361, 13.496], [0.818, 1.537, 8.454], [3.611, 1.467, 5.864], [2.461, 5.691, 5.351], [10.207, 7.183, 12.595], [8.666, 0.412, 7.462], [0.594, 4.966, 14.361], [1.766, 6.825, 7.598], [0.974, 10.514, 8.969], [6.324, 6.992, 7.537], [8.074, 4.473, 9.829], [3.416, 3.178, 10.96], [6.371, 1.542, 8.332], [6.106, 6.777, 5.931], [0.162, 2.065, 10.885], [8.414, 3.063, 7.61], [5.112, 5.533, 5.528], [4.244, 8.162, 14.298], [1.471, 6.856, 5.989], [6.575, 7.479, 10.092], [10.161, 10.164, 9.879], [4.819, 0.511, 5.188], [4.867, 3.488, 10.394], [8.879, 8.308, 6.868], [6.687, 5.629, 12.102], [3.632, 4.993, 7.575], [3.628, 3.132, 5.542], [9.949, 6.161, 13.888], [0.845, 6.352, 11.704], [9.536, 0.894, 10.753], [3.551, 6.921, 12.042], [1.202, 9.896, 5.934], [1.726, 8.403, 5.454], [7.09, 7.127, 11.71], [1.096, 9.805, 7.538], [4.09, 7.516, 8.618], [7.354, 10.024, 5.455], [3.789, 9.528, 11.969], [2.378, 3.113, 9.719], [0.853, 2.728, 9.548], [10.402, 6.494, 5.722], [4.102, 9.581, 23.029], [9.358, 9.576, 23.041], [5.248, 0.828, 23.463], [2.988, 9.574, 19.343], [4.195, 0.743, 19.56], [0.322, 2.576, 21.644], [4.379, 9.38, 17.817], [5.574, 6.08, 21.644], [5.244, 4.33, 23.458], [4.482, 2.414, 17.714], [4.098, 6.077, 23.028], [8.104, 2.576, 21.458], [5.603, 0.729, 18.037], [1.44, 0.828, 21.926], [7.013, 4.3, 19.678], [0.59, 7.755, 17.858], [0.216, 0.819, 15.93], [8.381, 6.052, 19.394], [0.325, 9.578, 21.646], [8.1, 6.079, 21.457], [1.702, 0.93, 19.765], [9.5, 4.252, 19.588], [1.766, 2.688, 17.808], [1.434, 7.826, 21.922], [6.397, 5.094, 14.244], [3.174, 2.564, 19.3], [6.985, 7.787, 19.881], [2.808, 0.832, 23.401], [0.564, 1.036, 17.928], [0.002, 7.822, 23.456], [3.122, 6.078, 19.358], [5.244, 7.828, 23.459], [4.254, 7.795, 19.784], [6.944, 0.856, 19.744], [8.062, 0.828, 23.419], [5.646, 7.836, 18.35], [4.099, 2.577, 23.03], [5.115, 4.438, 15.552], [2.847, 6.074, 21.439], [0.235, 3.555, 13.724], [1.436, 4.326, 21.923], [2.853, 9.589, 21.441], [1.7, 4.396, 19.794], [5.58, 9.581, 21.649], [8.251, 2.583, 19.189], [4.199, 4.372, 19.422], [2.805, 4.329, 23.397], [9.356, 2.573, 23.04], [0.319, 6.075, 21.64], [9.416, 0.678, 19.048], [8.059, 7.828, 23.414], [6.69, 4.328, 21.94], [0.001, 4.325, 23.458], [7.026, 2.4, 17.542], [2.852, 2.576, 21.44], [6.967, 9.401, 17.812], [2.805, 7.83, 23.391], [0.121, 4.76, 15.942], [8.26, 9.55, 19.372], [9.498, 8.025, 19.326], [9.354, 6.074, 23.04], [4.45, 6.371, 17.597], [8.058, 4.327, 23.414], [8.108, 9.586, 21.458], [0.48, 4.353, 18.151], [0.006, 0.825, 23.461], [1.716, 7.763, 19.71], [6.694, 0.829, 21.943], [1.407, 9.678, 17.992], [5.578, 2.578, 21.65], [6.689, 7.829, 21.941], [1.869, 6.003, 17.707], [7.862, 4.283, 15.255], [6.15, 3.332, 13.219], [5.656, 4.347, 17.796], [8.43, 9.564, 14.343], [8.226, 1.694, 14.369], [1.54, 8.017, 16.0], [9.712, 2.726, 15.384], [0.072, 9.34, 15.066], [6.275, 9.136, 14.952], [6.183, 2.23, 15.123], [5.991, 8.117, 12.43], [9.72, 2.753, 17.62], [2.822, 4.36, 11.92], [8.718, 6.318, 16.022], [9.546, 8.284, 16.565], [5.625, 0.404, 16.023], [6.773, 3.496, 11.214], [3.105, 6.666, 15.738], [6.381, 0.28, 13.402], [9.815, 6.041, 17.941]]}, "notes_on_the_results": {"known_limit": "Where our DFT code holds a lanthanide's 4f shell in the core, it uses pslibrary's PAW files with an added f projector. That projector was set by agreement with VASP, so a repeat in VASP isn't wholly independent. "}, "run_times": ["melt and quench of 2 cells with the learned potential PET-MAD, 64 runs (164 atoms): 1,991 to 6,834 s each on 4 vCPUs (AMD EPYC, Intel Xeon).", "r²SCAN relaxation in our DFT code, 128 runs (164 atoms): 151 to 884 s each on 16 vCPUs (AMD EPYC, Intel Xeon).", "HSE06 single point in our DFT code, 4 runs (164 atoms): 485 to 964 s each on 16 vCPUs (AMD EPYC, Intel Xeon)."]}